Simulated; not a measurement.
{"formula": "NbO2", "space_group": "I4_1/a", "property": "a calculation that gave no result", "of": {"calculation": "a search for hops corrected by DFT", "settings": {"ion": "O", "by": "vacancy", "directions": 1}}, "method": {"name": "a search for hops corrected by DFT, for the crystal as relaxed in r²SCAN", "program": "UPET 0.3.1, and the DFT code"}, "structure": {"origin_choice": 2, "cell": {"a": 13.728, "c": 5.99}, "sites": [["Nb", "16f", 0.114, 0.1245, 0.4736], ["Nb", "16f", 0.1251, 0.3845, 0.2205], ["O", "16f", 0.0127, 0.3743, 0.9899], ["O", "16f", 0.0258, 0.3757, 0.5031], ["O", "16f", 0.125, 0.0129, 0.2573], ["O", "16f", 0.125, 0.0239, 0.7486]], "relaxed_in": "r²SCAN", "starting_structure": "a measured one from the Crystallography Open Database"}, "ground_state": {"method": "r²SCAN", "program": "dft", "energy_above_hull_meV_per_atom": 0, "magnetic_order": "none"}, "notes_on_the_results": {"notes": ["No barrier is given for O by vacancies, since one candidate hop's saddle wasn't reached or wasn't sought, and the learned potential's rough energy halfway along it leaves open that this hop gives a lower path. The search ran in the learned potential PET-MAD, in a supercell of 96 atoms that repeats every 10.2 Å, with the crystal's lattice held. The vacancy is made by removing O²⁻, against a uniform background charge. As the potential relaxes it in this supercell, without DFT, the vacancy is lowest at O1. It is 0.03 eV higher at O2, 0.03 eV higher at O3 and 0.04 eV higher at O4. In r²SCAN, O3 is the lowest, and O1 is as low, O2 is 0.06 eV higher and O4 is 0.13 eV higher. Energies are counted from the vacancy's lowest form, and the potential's values, in the same supercell, are in brackets. Those come from structures that the potential relaxed and DFT didn't. The vacancy's hops calculated in r²SCAN are one from O1 to O3, of 2.92 Å, with its saddle at 0.87 eV (1.18); one from O3 to O3, of 2.86 Å, at 0.92 eV (1.08); one from O1 to O2, of 2.75 Å, at 1.10 eV (1.07); one from O3 to O2, of 2.73 Å, at 1.12 eV (1.09). The potential's own energies, on structures that it relaxed and DFT didn't, give 1.08 eV in this supercell. Taken as they stand, DFT's give a path along c at 0.92 eV. That figure fails a check, so it may be far off, and doesn't count as a value. In the supercell the potential has 1.08 eV for the saddle that limits its own easiest path, and on the same structures, with no atom moved, a second potential, PET-OMat, has 1.03 eV.", "The remaining notes are on the crystal's structure and ground state.", "At its size, the gap in r²SCAN is typically 20 to 40% too narrow, by our tests, and can be under half the real one."]}, "run_times": {"this_calculation": ["The learned potential PET-MAD, relaxations and nudged elastic bands for a vacancy's hops (95 atoms, at least 19 paths, minima and saddles relaxed again with 287 atoms): 28 min on 16 vCPUs (AMD EPYC).", "The learned potential PET-MAD, finite-difference Hessian to precondition DFT's steps, 8 runs (95 atoms): 83 to 91 s each on 4 vCPUs (AMD EPYC), summing to 12 min.", "r²SCAN single point, 54 runs (95 atoms, 6 k-points, charged cell): 14 to 60 s each on 16 vCPUs, summing to 20 min.", "Together these used 13 vCPU-hours."]}}